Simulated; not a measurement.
{"formula": "Ra2NiBr6", "space_group": "P2_1/c", "property": "Bader charges", "method": {"name": "r²SCAN+U+rVV10 (U = 2.4 eV on Ni), with Bader's analysis of the density", "program": "our DFT code", "known_error": "In our tests on over 100 crystals, our DFT code's and VASP's mean charges of an element differed by 0.01 e in the median, and by about 0.3 e at most, in perchlorates, where our DFT code's match a calculation with all the electrons."}, "notes": ["A Bader charge is not an oxidation state: in a salt it's usually smaller, and in an alloy it also counts how the atoms share the space.", "Our own script averages the atoms' charges, and gives any maximum of the density on a bond between two like atoms of a non-metal or metalloid to those atoms.", "The values leave out spin–orbit coupling.", "The remaining notes are on the crystal's structure and ground state.", "Nearly all the compounds of Ra from which the hull is built are copies of like elements' compounds, so a missing competing phase is likelier than usual.", "In our tests on five chlorides and bromides, the gap in r²SCAN with a U was up to 1.5 eV too narrow.", "r²SCAN+U+rVV10 can choose the wrong magnetic order, or give one to a crystal that really has none."], "caution": "The crystal's structure or ground state is in some doubt; see the notes after the results.", "values": {"mean_charges_e": {"Ra": 1.62, "Ni": 1.0, "Br": -0.71}, "mean_basin_volumes_Å3": {"Ra": 31.3, "Ni": 11.0, "Br": 33.7}}, "structure": {"cell": {"a": 7.272, "b": 7.321, "c": 12.644, "beta": 124.94}, "sites": [["Ra", "4e", 0.2615, 0.044, 0.7506], ["Ni", "2a", 0, 0, 0], ["Br", "4e", 0.1973, -0.0065, 0.2441], ["Br", "4e", 0.2339, 0.7224, 0.0221], ["Br", "4e", 0.3023, 0.2121, 0.0259]], "relaxed_in": "r²SCAN+U+rVV10 (U = 2.4 eV on Ni)", "starting_structure": "a guess, made by putting other elements into a known structure and scaling its cell"}, "ground_state": {"method": "r²SCAN+U+rVV10", "program": "our DFT code", "energy_above_hull_meV_per_atom": 13, "magnetic_order": "antiferromagnetic"}, "notes_on_the_results": {"notes": ["The remaining notes are on the crystal's structure and ground state.", "The crystal's relaxation moved far from the starting structure."]}, "run_times": {"this_property": ["Our DFT code, r²SCAN+U+rVV10 single point with Bader charges (18 atoms, 72 k-points, spin-polarised): 1.7 min on 16 vCPUs (Intel Xeon)."]}}